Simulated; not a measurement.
{"formula": "SmMn2Ge2", "space_group": "I4/mmm", "property": "altermagnetism and spin splitting", "method": {"name": "r²SCAN", "program": "our DFT code", "known_error": "Its classing of a given order agreed with a second analysis for all 137 antiferromagnets in our tests, so it is as sure as the calculated order and structure."}, "notes": ["In the calculated order, spins are opposed in all of the Mn–Mn pairs at 2.92 Å and in none at 4.13 Å. The real crystal's pattern can be another.", "The class leaves out the moments of the 4f electrons that are held in the core, and so holds only while those have no order of their own.", "The remaining notes are on the crystal's structure and ground state.", "Sm is calculated as trivalent, with its 4f electrons held in the core, so their moment and levels are left out. Its PAW file is pslibrary's, regenerated with an added f projector that was set by agreement with VASP.", "r²SCAN can give a metal moments that are too large, or that the real one lacks, and can choose the wrong order.", "r²SCAN's large moments on Mn made several metals' volumes over 5% too large in our tests."], "caution": "The crystal's structure or ground state is in some doubt; see the notes after the results.", "values": {"is_altermagnet_without_4f_moments": false, "largest_spin_moment_within_a_sphere_without_4f_moments_μB": 3.59}, "structure": {"cell": {"a": 4.128, "c": 10.905}, "sites": [["Sm", "2a", 0, 0, 0], ["Mn", "4d", 0, 0.5, 0.25], ["Ge", "4e", 0, 0, 0.3831]], "relaxed_in": "r²SCAN", "starting_structure": "a calculated one from the Materials Project"}, "ground_state": {"method": "r²SCAN", "program": "our DFT code", "energy_above_hull_meV_per_atom": 0, "magnetic_order_without_4f_moments": "antiferromagnetic"}, "notes_on_the_results": {"notes": ["It isn't an altermagnet, since a translation takes one spin's atoms to the other's, which makes the two spins' bands the same at every k-point. None of the orders that were searched is one.", "The remaining notes are on the crystal's structure and ground state.", "In its magnetic order, a distortion shifts atoms by up to 0.03 Å, which is averaged out in the structure that is given."]}}